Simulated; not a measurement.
{"formula": "CaFe4Sb12", "space_group": "Im-3", "property": "sound speeds, the Debye temperature, and rough estimates of the thermal conductivity", "method": {"name": "Christoffel's equation for sound, starting from the crystal as relaxed in BLYP", "program": "dft", "run_in": "BLYP", "by_quantity": ["Debye temperature, longitudinal speed of sound, transverse speed of sound: BLYP, from the elastic constants"], "in_general": "The elastic constants, from strained cells in the ground state's own method, give the speeds and the Debye temperature. Cahill's model gives the conductivity of a glass, and Slack's formula a rough one for the crystal, with no scattering calculated and the anharmonicity guessed from Poisson's ratio. In our test on 51 measured crystals, with r²SCAN's elastic constants, Slack's was typically off by a factor of 2.6, either way. The ground state's own program gives the stresses. Our own scripts fit the elastic constants to them, and apply the published formulas."}, "structure": {"cell": {"a": 9.433}, "sites": [["Ca", "2a", 0, 0, 0], ["Fe", "8c", 0.25, 0.25, 0.25], ["Sb", "24g", 0, 0.1599, 0.333]], "relaxed_in": "BLYP", "starting_structure": "a calculated one from the Materials Project"}, "values": {"longitudinal_sound_speed_of_a_polycrystal_in_km/s": 4.09, "shear_sound_speed_of_a_polycrystal_in_km/s": 2.45, "Debye_mean_of_the_sound_speeds_in_km/s": 2.69, "highest_sound_speed_in_any_direction_in_km/s": 4.42, "lowest_sound_speed_in_any_direction_in_km/s": 2.22, "acoustic_impedance_of_a_polycrystal_in_MRayl": 27.9, "Debye_temperature_from_the_elastic_constants_in_K": 275, "least_lattice_thermal_conductivity_at_300_K_by_Cahill's_model_in_W/(m_K)": 0.56, "lattice_thermal_conductivity_at_300_K_by_Slack's_formula_in_W/(m_K)": null}, "notes_on_the_results": {"notes": ["Sound, from the elastic constants by the DFT code's BLYP: in a polycrystal 4.09 km/s lengthwise and 2.45 in shear, from a bulk modulus of 59.7 GPa, a shear modulus of 40.9 GPa and a density of 6.82 g/cm³. Its acoustic impedance is 27.9 MRayl.", "The three waves' speeds in km/s are 4.42, 2.22 and 2.22 along a. Over all directions they range from 2.22 to 4.42.", "Debye temperature: 275 K, from a mean speed of 2.69 km/s, which is over the single crystal's directions and weights the slowest waves most.", "Cahill's model gives 0.56 W/(m K) at 300 K for the conductivity that its lattice would have as a glass, which is roughly the least that it could have.", "In BLYP it is a metal, whose electrons carry and scatter heat, so Slack's estimate is left out."]}, "run_times": {"this_calculation": ["BLYP relaxation in a fixed cell for the elastic constants, 7 runs (34 atoms, 5×5×5 k-mesh, spin-polarised): from 2.9 min (4 steps) to 15 min (5 steps) on 16 vCPUs, summing to 56 min."]}}